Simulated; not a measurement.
{"formula": "Na6CdCl8", "space_group": "Fm-3m", "property": "point defect", "of": {"defect": "S on Cl's site", "site": ["Cl", "24e", 0.2361, 0, 0]}, "method": {"name": "DD-RSH-CAM supercell at one k-point, with the atoms held where r²SCAN left them after a search in PBEsol, and corrected for its size", "program": "VASP 6.6.1, with our DFT code for the band gap and the permittivities, and pydefect 0.10.1 for the correction", "known_error": "Four deep acceptors' levels were 0.4 to 1.2 eV deeper than measured."}, "notes": ["The remaining notes are on the crystal's structure and ground state.", "The gap of a halide in r²SCAN is typically 25 to 35% too narrow, by our tests."], "caution": "Some of these results are doubtful; see the notes after them.", "structure": {"cell": {"a": 11.217}, "sites": [["Na", "24d", 0, 0.25, 0.25], ["Cd", "4a", 0, 0, 0], ["Cl", "8c", 0.25, 0.25, 0.25], ["Cl", "24e", 0.2361, 0, 0]], "relaxed_in": "r²SCAN", "starting_structure": "a calculated one from the Materials Project"}, "values": {"host_band_gap_eV": 8.1, "stable_charges": [3, 2, 1, 0, -1], "further_charges_may_be_stable": true, "transition_levels": [{"charges": "+3/+2", "above_valence_band_eV": 1.87, "below_conduction_band_eV": 6.23}, {"charges": "+2/+1", "above_valence_band_eV": 2.41, "below_conduction_band_eV": 5.69}, {"charges": "+1/0", "above_valence_band_eV": 3.16, "below_conduction_band_eV": 4.93}, {"charges": "0/-1", "above_valence_band_eV": 4.08, "below_conduction_band_eV": 4.02}]}, "ground_state": {"method": "r²SCAN", "program": "our DFT code", "energy_above_hull_meV_per_atom": 0, "magnetic_order": "none"}, "notes_on_the_results": {"notes": ["Charges from +3 to −1 were calculated, in a supercell of 60 atoms whose images lie 11.2 Å apart. There, at one mean-value k-point, away from Γ, VASP relaxed 22 defect structures with PBEsol, and then, with r²SCAN, the best at each charge that the defect held. A relaxation stops, often at its first step in the second functional, once it is predicted to gain under 4 meV more in the first or 8 meV in the second, and that gain is counted. One that runs out of steps may have up to 50 meV left. The size correction (after Kumagai and Oba) uses a static permittivity of 5.4. Of two sites it is on the one that is lowest at a charge of −1, by 0.52 eV in PBEsol. Its other charges were started only there, and on another site its levels may differ.", "VASP then ran DD-RSH-CAM on five of the defect's structures and on the perfect cell, with the atoms held. Those are the states that were stable in r²SCAN or might become so, and the hybrid hasn't tested any other charge. The valence-band top is the perfect cell's highest level, moved by r²SCAN's step from its k-point to the true top, and the gap of 8.1 eV is DD-RSH-CAM's by our DFT code. DD-RSH-CAM's share of exact exchange falls from 100% at short range to 40% at long range, which is the inverse of the crystal's electronic permittivity, and is half way between at 0.4 Å.", "As the Fermi level rises through the gap, the defect's charge goes from +3 to +2, then +1, then 0, then −1. (+3/+2) lies 1.87 eV above the valence-band top and 6.23 eV below the conduction-band bottom. (+2/+1) lies 2.41 eV above the valence-band top and 5.69 eV below the conduction-band bottom. (+1/0) lies 3.16 eV above the valence-band top and 4.93 eV below the conduction-band bottom. (0/−1) lies 4.08 eV above the valence-band top and 4.02 eV below the conduction-band bottom.", "Counting from the valence-band top, the study from r²SCAN's energies, in HSE06's gap of 5.6 eV, has (+3/+2) at 0.60 eV; (+2/+1) at 0.84 eV; (+1/0) at 1.59 eV; (0/−1) at 2.54 eV. That puts (+3/+2) 5.00 eV, (+2/+1) 4.76 eV, (+1/0) 4.01 eV and (0/−1) 3.06 eV below HSE06's conduction-band bottom.", "At a charge of −1, it has 1 Cd at 2.42 Å and 4 Na at 2.72 Å, where Cl had 1 Cd at 2.65 Å and 4 Na at 2.81 Å. At a charge of 0, with one unpaired electron and 89% of the atoms' spin on one S, it has 1 Cd at 2.62 Å and 4 Na at 2.80 to 3.01 Å, where Cl had 1 Cd at 2.65 Å and 4 Na at 2.81 Å. At a charge of +1, it has 1 Cl at 2.09 Å, 3 Na at 2.80 to 2.87 Å and 1 Cd at 2.82 Å, where Cl had 1 Cd at 2.65 Å and 4 Na at 2.81 Å (of which 1 Na is now 3.10 Å away), and one Cl atom has moved 2.1 Å towards the defect's site. At a charge of +2, with one unpaired electron and 78% of the atoms' spin on one S, it has 1 Cl at 2.02 Å, where Cl had 1 Cd at 2.65 Å and 4 Na at 2.81 Å (of which 4 Na are now 3.51 to 4.06 Å away and 1 Cd is now 5.31 Å away), and lies 2.4 Å off the site. At a charge of +3, it has 3 Cl at 2.08 to 2.43 Å, where Cl had 1 Cd at 2.65 Å and 4 Na at 2.81 Å (of which 4 Na are now 3.89 to 4.05 Å away and 1 Cd is now 5.53 Å away), and lies 2.6 Å off the site, and 3 Cl atoms have moved 0.6 to 0.7 Å towards the defect's site.", "At a charge of +1, DD-RSH-CAM leaves a force of 1.1 eV/Å, net of any in the perfect cell, on an atom, so that state might gain up to some tenths of an eV by relaxing.", "No charge more positive than +3 was calculated, though it may reach one, so a level may be missing. At a charge of +2 and +3 it has moved so far that it is really an interstitial beside a vacancy. Only the nearest neighbours are listed, so longer bonds may be left out.", "In the study in r²SCAN, the last hole at a charge of +3 and +2 is bound hardly more deeply, if at all, than one that traps itself in the perfect crystal, which gains 0.76 eV with its self-interaction avoided. So it may belong or pass to the host, and those charges may not be stable."]}, "run_times": {"this_property": ["Our DFT code, r²SCAN DFPT permittivity and Born charges with their ground state (15 atoms, 3×3×3 k-mesh, further k-points of its own for the field's response): 25 s on 4 vCPUs (AMD EPYC).", "Our DFT code, RPA@r²SCAN dielectric matrix at one q-point with its ground state (15 atoms, 1 k-point, 1,472 empty bands, 150 eV screening cutoff): 18 s on 16 vCPUs (AMD EPYC).", "Our DFT code, DD-RSH-CAM single point (15 atoms, 16 k-points): 18 s on 16 vCPUs (Intel Xeon).", "Our DFT code, r²SCAN single point (15 atoms, 3×3×3 k-mesh): 8 s on 4 vCPUs (AMD EPYC).", "Our DFT code, HSE06 single point (15 atoms, 16 k-points): 18 s on 16 vCPUs (AMD EPYC).", "Our DFT code, r²SCAN single point with band energies (15 atoms, 4×4×4 k-mesh, bands at 4 k-points): 8 s on 4 vCPUs (AMD EPYC).", "Our DFT code, r²SCAN DFPT Γ-point phonons, permittivity and Born charges with their ground state (15 atoms, 3×3×3 k-mesh, further k-points of its own for the field's response): 25 s on 16 vCPUs (AMD EPYC).", "pydefect, finite-size charge corrections, 27 runs: 2 to 3 s each on 4 vCPUs, summing to 63 s.", "Its runs, timed or not, include those on the perfect crystal, and the semilocal search for the defect's structures."]}}